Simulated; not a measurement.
{"formula": "BaEr2S4", "space_group": "Pnma", "property": "electric field gradients and quadrupole couplings", "method": {"name": "r²SCAN", "program": "our DFT code", "known_error": "In our tests on 74 crystals, 83 quadrupole couplings of various elements lay typically 10% from the measured ones, and within 25% four times in five, though small ones can be far off."}, "notes": ["The gradients are for atoms at rest. Vzz is the tensor's principal value of largest size. A coupling is the size of eQVzz/h, for the isotope's tabulated quadrupole moment Q (Stone, IAEA, INDC(NDS)-0833, 2021). A site's number counts its element's sites in the structure's order.", "Any hyperfine field from the 4f moments of Er is left out.", "The remaining notes are on the crystal's structure and ground state.", "Er is calculated as trivalent, with its 4f electrons held in the core, so their moment and levels are left out. Its PAW file is pslibrary's, regenerated with an added f projector that was set by agreement with VASP.", "The gap in r²SCAN is usually too narrow, but the 4f levels that are left out, above all Pr's and Tb's, can really lie inside a wide gap, and make the real one narrower still."], "structure": {"cell": {"a": 12.227, "b": 4.001, "c": 14.422}, "sites": [["Ba", "4c", 0.2416, 0.25, 0.1624], ["Er", "4c", 0.0656, 0.25, 0.3913], ["Er", "4c", 0.0792, 0.25, 0.8988], ["S", "4c", 0.0816, 0.25, 0.5763], ["S", "4c", 0.2934, 0.25, 0.8396], ["S", "4c", 0.3774, 0.25, 0.5235], ["S", "4c", 0.4765, 0.25, 0.2832]], "relaxed_in": "r²SCAN", "starting_structure": "a measured one from the Crystallography Open Database"}, "values": {"sites": {"Ba": {"Vzz_1e21_V_per_m2": 4.41, "asymmetry": 0.66, "isotope": "137Ba", "quadrupole_coupling_size_MHz": 25.1, "highest_NQR_line_MHz": 13.5}, "Er1": {"Vzz_1e21_V_per_m2": null}, "Er2": {"Vzz_1e21_V_per_m2": null}, "S1": {"Vzz_1e21_V_per_m2": -1.4, "asymmetry": 0.79, "Vzz_axis": "at 15° to its shortest bond (to Er)", "isotope": "33S", "quadrupole_coupling_size_MHz": 2.35, "highest_NQR_line_MHz": 1.29}, "S2": {"Vzz_1e21_V_per_m2": -0.85, "asymmetry": 0.11, "Vzz_axis": "at 70° to its shortest bond (to Er)", "isotope": "33S", "quadrupole_coupling_size_MHz": 1.43, "highest_NQR_line_MHz": 0.714}, "S3": {"Vzz_1e21_V_per_m2": -1.35, "asymmetry": 0.03, "Vzz_axis": "at 12° to its shortest bond (to Er)", "isotope": "33S", "quadrupole_coupling_size_MHz": 2.26, "highest_NQR_line_MHz": 1.13}, "S4": {"Vzz_1e21_V_per_m2": -1.52, "asymmetry": 0.29, "Vzz_axis": "along b", "isotope": "33S", "quadrupole_coupling_size_MHz": 2.56, "highest_NQR_line_MHz": 1.3}}}, "ground_state": {"method": "r²SCAN", "program": "our DFT code", "energy_above_hull_meV_per_atom": 0, "magnetic_order_without_4f_moments": "none"}, "notes_on_the_results": {"notes": ["In 10²¹ V/m², Vzz comes out as +5.37 (asymmetry 0.49) at Er1 and −2.35 (asymmetry 0.39) at Er2. That isn't given as a value, since the 4f electrons are frozen as a round shell, which leaves out their own gradient.", "By Löwdin's projections, S1's p orbital along the axis of Vzz holds 1.62 electrons, and the two across it 1.59 each on average; S3's p orbital along the axis of Vzz holds 1.62 electrons, and the two across it 1.59 each on average; S4's p orbital along the axis of Vzz holds 1.63 electrons, and the two across it 1.60 each on average. These counts move charge from anions to cations, so they compare only between sites with like neighbours, and to about 0.03 electron. In our tests an imbalance of under 0.2 electron followed the gradient poorly."]}, "run_times": {"this_property": ["Our DFT code, r²SCAN single point with electric field gradients (28 atoms, 81 k-points): 22 s on 16 vCPUs (AMD EPYC).", "Our DFT code, r²SCAN single point (28 atoms, 81 k-points): 25 s on 16 vCPUs (AMD EPYC).", "Together these used 13 vCPU-minutes."]}}